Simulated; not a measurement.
{"material": "amorphous SiO₂/largely crystalline HfO₂ with an oxide layer of 75% Sr and 25% Ge", "family": "dipole layers between amorphous silica and largely crystalline hafnia", "design": {"dopant": "Ge", "codopant": "Sr", "share": 75}, "added_cations_1e14_per_cm2": {"Ge": 1.81, "Sr": 5.44}, "method": "Learned potentials made this structure. NEP89 quenched the two films, and PET-MAD relaxed them, and then, with every mass set to 25 u, melted the middle of the stack at 5000 K, held it at 3200 K for 4.5 ps, cooled it to 1400 K in 9 ps and then to 100 K, and relaxed it. r²SCAN at 500 eV (PAW, Γ point, dipole correction) then relaxed it for up to 12 steps, towards 0.12 eV/Å. Atoms tagged 0 stayed where the potentials put them, and those tagged 2 moved as one body. The undoped stacks' and crystalline oxides' values were calculated beforehand in the DFT code, with the same PAW files. A threshold shift is the vacuum step of a blank, which is the same stack with a layer of HfO₂, less this stack's.", "check_against_measurements": "This method missed its check: for six elements, differences between mean shifts were 0.32 V off, where 0.25 was allowed and predicting no change gives 0.44. That supports a large change's direction, and not its size. The other quantities are unchecked. No measured shift was compared for Ge. Measured with Sr alone, in other stacks: the most negative of five caps of unknown dose (Kirsch et al., Applied Physics Letters, 2008), whose shifts were 0.25 to 0.6 V in size (Sivasubramani et al., VLSI Symposium 2007).", "limits": "There is no silicon channel, gate metal or fixed charge, and the layer was put at the interface by hand. The potentials have no explicit long-range electrostatics. PET-MAD's energies favour large dipoles more than r²SCAN's do, so it probably exaggerates differences between layers. The slab's free faces can set its gap. The melt's height is fixed by an assumed volume for each oxide, which the added thickness mostly repeats.", "note": "This is one small glass. Its step scatters from glass to glass by 0.6 to 1.2 V, depending on the layer, so only the mean of many is a prediction. A state's shares are as the DFT code divides it among the atoms, and another division would give other shares.", "zero_of_the_shifts": "The blank only adds HfO₂ to HfO₂, which should shift nothing, yet its vacuum step lies 0.26 ± 0.05 V from that of the stack with no layer, for an unknown cause. So the zero of these shifts is unsure by about that much, and those from the blank were mostly more negative than the measured ones.", "threshold_shift_of_all_cells_V": {"mean": -0.923, "standard_error": 0.083, "cells": 128, "mean_from_the_stack_with_no_layer": -0.659}, "r2SCAN": {"vacuum_step_hafnia_less_silica_eV": -0.785, "slab_gap_eV": 3.63, "highest_filled_state_shares": {"O": 0.94, "Si": 0.0, "Hf": 0.05, "Sr": 0.0, "Ge": 0.0}, "lowest_empty_state_shares": {"O": 0.57, "Si": 0.11, "Hf": 0.01, "Sr": 0.02, "Ge": 0.29}, "threshold_shift_V": -1.044, "largest_force_left_eV_per_angstrom": 0.119, "dopants": {"Ge": {"effective_coordination_number": 3.82, "oxygen_bond_angstrom": 1.744, "share_of_its_oxygens_on_Si": 0.5, "share_of_its_oxygens_on_Hf": 0.38}, "Sr": {"effective_coordination_number": 5.29, "oxygen_bond_angstrom": 2.547, "share_of_its_oxygens_on_Si": 0.46, "share_of_its_oxygens_on_Hf": 0.58}}, "Si_O_Si_bridges": 43, "oxygens_on_one_Si": 10, "O_O_bonds": 0}, "structure_from_the_learned_potentials": {"cell_angstrom": [10.5, 10.5, 29.0], "elements": "O O Si O O Si O O O O Si Si O Si O O Si Si Si O Si O O O Si Si O O O O Si Si O O O O Si O O O O O Si O Si Si O Si O O O O Si O O O O O O O O Si O Si Si Si O O Si O O O O O Hf O O O O O O Hf Hf Hf Hf O Hf Hf O O O O O O O Hf O Hf O O O O O O Hf O Hf Hf O O Hf O Hf O O O O O Hf Hf Hf O O Hf O O O Hf O O O Hf Hf O O Hf O O O O Hf Hf O O O O Sr Ge Sr O O O O Sr Sr Sr O Sr O Ge O O", "tags": "100111001101111001110010100101000110100000010100001100010110011111110101211221212111122111112222212112211222112221221111111122221112212212112222111111111111111111", "positions_angstrom": [[10.226, 5.464, 10.903], [4.109, 6.675, 7.357], [1.584, 4.051, 7.881], [9.633, 9.866, 11.994], [6.362, 2.826, 10.814], [0.966, 4.412, 10.904], [2.352, 7.379, 5.604], [8.678, 5.124, 7.498], [4.35, 1.405, 10.165], [8.662, 3.505, 9.604], [1.629, 8.667, 6.325], [8.949, 5.812, 11.853], [1.354, 7.934, 10.352], [1.237, 9.184, 9.329], [3.599, 7.633, 11.978], [1.655, 8.47, 7.951], [7.398, 9.168, 8.414], [4.563, 10.431, 13.167], [9.095, 10.175, 10.47], [4.092, 5.049, 13.7], [3.836, 0.393, 6.182], [2.869, 3.189, 7.413], [3.145, 10.493, 12.482], [0.127, 3.354, 7.716], [3.715, 4.727, 12.2], [7.943, 5.652, 6.134], [7.91, 9.407, 5.314], [10.262, 9.812, 9.423], [6.96, 10.434, 7.493], [5.909, 7.305, 10.8], [5.672, 6.67, 7.777], [6.789, 10.482, 5.873], [5.194, 10.15, 5.632], [2.176, 10.471, 9.567], [2.514, 1.014, 17.632], [5.534, 3.272, 6.539], [9.663, 8.428, 12.871], [0.074, 8.82, 5.837], [6.182, 8.06, 8.473], [6.534, 6.389, 6.446], [7.602, 4.289, 5.261], [2.514, 9.981, 5.93], [3.943, 3.288, 6.183], [4.429, 9.326, 9.945], [9.007, 8.393, 6.039], [4.84, 8.425, 11.225], [3.984, 0.674, 7.788], [2.973, 6.073, 6.351], [8.116, 2.613, 7.164], [3.692, 1.853, 5.428], [8.357, 2.695, 12.408], [1.706, 4.373, 9.472], [9.042, 3.619, 8.012], [3.614, 4.779, 5.529], [7.008, 1.477, 5.228], [4.819, 5.113, 11.109], [8.846, 6.849, 5.487], [2.179, 5.437, 11.791], [5.53, 9.238, 12.456], [8.65, 8.45, 7.638], [5.913, 5.393, 8.745], [3.755, 0.193, 9.332], [8.586, 1.165, 10.345], [8.036, 2.598, 10.851], [4.996, 2.157, 11.398], [6.102, 5.752, 10.385], [7.483, 5.339, 11.192], [3.75, 3.108, 11.977], [7.038, 2.917, 5.998], [7.779, 9.373, 9.956], [1.665, 5.462, 7.102], [5.425, 1.324, 12.738], [0.448, 6.078, 23.765], [9.226, 5.893, 20.152], [10.446, 4.296, 19.181], [8.088, 7.82, 21.757], [5.367, 0.824, 21.952], [0.136, 7.617, 18.738], [8.132, 2.568, 23.711], [3.051, 7.835, 18.212], [0.442, 2.578, 23.77], [4.887, 7.95, 19.007], [1.87, 7.681, 19.758], [10.005, 4.793, 15.277], [3.305, 4.35, 19.481], [0.44, 9.581, 23.772], [6.84, 4.319, 23.338], [8.795, 7.815, 19.425], [7.219, 0.065, 15.753], [1.453, 2.888, 19.473], [8.858, 7.43, 11.873], [4.103, 6.233, 20.116], [8.088, 4.317, 21.753], [8.132, 9.565, 23.717], [5.367, 4.324, 21.948], [1.59, 7.83, 23.343], [0.117, 0.826, 21.954], [6.434, 4.673, 16.925], [2.838, 7.835, 21.756], [10.187, 1.069, 17.932], [5.053, 5.899, 16.173], [8.088, 0.816, 21.758], [5.367, 7.827, 21.95], [9.371, 2.735, 20.149], [1.024, 2.124, 16.552], [0.115, 7.829, 21.956], [4.252, 2.575, 22.237], [6.838, 7.82, 23.341], [5.734, 8.965, 17.436], [7.182, 0.733, 18.52], [1.588, 0.829, 23.346], [8.137, 6.064, 23.711], [9.503, 2.574, 22.24], [3.944, 2.465, 20.096], [5.691, 2.572, 23.765], [2.883, 9.58, 23.716], [0.095, 4.032, 17.227], [3.107, 4.332, 17.563], [7.128, 4.995, 19.906], [8.927, 0.948, 19.408], [3.198, 4.814, 15.658], [2.635, 2.864, 15.38], [5.904, 3.194, 15.84], [2.403, 1.09, 19.629], [2.839, 4.327, 21.752], [2.888, 6.079, 23.707], [2.886, 2.582, 23.714], [9.505, 6.073, 22.239], [8.51, 8.78, 17.658], [4.392, 9.436, 20.111], [1.4, 5.562, 15.258], [9.501, 9.576, 22.243], [6.837, 0.819, 23.343], [1.59, 9.731, 19.721], [5.695, 6.073, 23.762], [4.255, 6.076, 22.234], [0.712, 0.59, 15.37], [0.117, 4.324, 21.954], [1.508, 5.544, 19.649], [9.254, 9.613, 20.165], [1.593, 4.327, 23.341], [4.251, 9.576, 22.241], [5.69, 9.572, 23.769], [2.838, 0.833, 21.759], [6.837, 6.932, 19.312], [8.033, 5.145, 15.754], [1.742, 1.708, 13.285], [7.221, 9.925, 17.343], [8.94, 0.845, 14.26], [0.734, 7.827, 13.034], [8.954, 8.737, 14.241], [8.114, 4.39, 18.401], [4.64, 10.132, 14.724], [6.842, 4.022, 13.707], [4.68, 1.253, 16.457], [0.791, 9.379, 17.128], [10.227, 2.92, 14.932], [6.296, 8.314, 14.908], [9.145, 5.276, 13.351], [1.908, 7.338, 11.854], [0.808, 3.09, 11.679], [5.552, 4.382, 18.862]]}, "structure_after_r2SCAN": {"cell_angstrom": [10.5, 10.5, 29.0], "elements": "O O Si O O Si O O O O Si Si O Si O O Si Si Si O Si O O O Si Si O O O O Si Si O O O O Si O O O O O Si O Si Si O Si O O O O Si O O O O O O O O Si O Si Si Si O O Si O O O O O Hf O O O O O O Hf Hf Hf Hf O Hf Hf O O O O O O O Hf O Hf O O O O O O Hf O Hf Hf O O Hf O Hf O O O O O Hf Hf Hf O O Hf O O O Hf O O O Hf Hf O O Hf O O O O Hf Hf O O O O Sr Ge Sr O O O O Sr Sr Sr O Sr O Ge O O", "tags": "100111001101111001110010100101000110100000010100001100010110011111110101211221212111122111112222212112211222112221221111111122221112212212112222111111111111111111", "positions_angstrom": [[10.253, 5.546, 10.785], [4.109, 6.675, 7.357], [1.584, 4.051, 7.881], [9.683, 9.986, 11.92], [6.353, 2.897, 10.752], [0.984, 4.49, 10.88], [2.352, 7.379, 5.604], [8.678, 5.124, 7.498], [4.3, 1.511, 10.13], [8.665, 3.56, 9.59], [1.629, 8.667, 6.325], [8.992, 5.951, 11.727], [1.328, 8.003, 10.349], [1.222, 9.229, 9.305], [3.597, 7.702, 11.949], [1.655, 8.47, 7.951], [7.398, 9.168, 8.414], [4.56, 10.516, 13.137], [9.102, 10.255, 10.414], [4.208, 5.24, 13.585], [3.836, 0.393, 6.182], [2.869, 3.189, 7.413], [3.152, 10.555, 12.429], [0.127, 3.354, 7.716], [3.741, 4.842, 12.133], [7.943, 5.652, 6.134], [7.91, 9.407, 5.314], [10.255, 9.892, 9.348], [6.96, 10.434, 7.493], [5.913, 7.369, 10.811], [5.672, 6.67, 7.777], [6.789, 10.482, 5.873], [5.194, 10.15, 5.632], [2.178, 10.498, 9.554], [2.583, 1.511, 17.516], [5.534, 3.272, 6.539], [9.662, 8.556, 12.793], [0.074, 8.82, 5.837], [6.182, 8.06, 8.473], [6.534, 6.389, 6.446], [7.602, 4.289, 5.261], [2.514, 9.981, 5.93], [3.943, 3.288, 6.183], [4.476, 9.407, 9.946], [9.007, 8.393, 6.039], [4.852, 8.499, 11.235], [3.984, 0.674, 7.788], [2.973, 6.073, 6.351], [8.116, 2.613, 7.164], [3.692, 1.853, 5.428], [8.331, 2.83, 12.373], [1.744, 4.379, 9.462], [9.042, 3.619, 8.012], [3.614, 4.779, 5.529], [7.008, 1.477, 5.228], [4.804, 5.177, 10.999], [8.846, 6.849, 5.487], [2.187, 5.522, 11.751], [5.531, 9.306, 12.47], [8.65, 8.45, 7.638], [5.913, 5.393, 8.745], [3.753, 0.244, 9.342], [8.558, 1.235, 10.326], [8.015, 2.672, 10.826], [4.989, 2.247, 11.355], [6.114, 5.828, 10.358], [7.514, 5.443, 11.128], [3.769, 3.216, 11.963], [7.038, 2.917, 5.998], [7.784, 9.427, 9.941], [1.665, 5.462, 7.102], [5.415, 1.394, 12.672], [0.506, 6.683, 23.622], [9.292, 6.468, 19.997], [10.523, 4.854, 19.055], [8.146, 8.425, 21.614], [5.425, 1.429, 21.809], [0.233, 8.197, 18.622], [8.19, 3.173, 23.568], [3.14, 8.438, 18.079], [0.5, 3.184, 23.628], [4.972, 8.546, 18.916], [1.974, 8.218, 19.644], [10.042, 5.177, 15.174], [3.385, 4.92, 19.336], [0.498, 10.186, 23.629], [6.898, 4.924, 23.195], [8.885, 8.399, 19.27], [7.27, 0.512, 15.555], [1.517, 3.444, 19.337], [8.93, 7.567, 11.726], [4.112, 6.857, 19.974], [8.146, 4.922, 21.61], [8.19, 10.17, 23.574], [5.425, 4.929, 21.805], [1.648, 8.435, 23.2], [0.175, 1.431, 21.812], [6.467, 5.116, 16.812], [2.896, 8.44, 21.613], [10.29, 1.582, 17.845], [5.145, 6.355, 15.968], [8.146, 1.421, 21.616], [5.425, 8.432, 21.807], [9.421, 3.32, 20.006], [1.052, 2.587, 16.447], [0.173, 8.434, 21.813], [4.31, 3.18, 22.094], [6.896, 8.425, 23.198], [5.801, 9.529, 17.334], [7.292, 1.299, 18.305], [1.646, 1.434, 23.203], [8.195, 6.669, 23.568], [9.561, 3.178, 22.097], [4.018, 3.049, 19.958], [5.749, 3.177, 23.622], [2.941, 10.186, 23.573], [0.156, 4.536, 17.109], [3.167, 4.811, 17.421], [7.202, 5.589, 19.771], [8.989, 1.524, 19.275], [3.27, 5.169, 15.501], [2.697, 3.232, 15.256], [5.89, 3.619, 15.78], [2.481, 1.649, 19.508], [2.897, 4.932, 21.609], [2.946, 6.684, 23.564], [2.944, 3.187, 23.571], [9.563, 6.678, 22.096], [8.566, 9.289, 17.489], [4.474, 10.064, 19.968], [1.482, 5.876, 15.043], [9.559, 10.181, 22.1], [6.895, 1.424, 23.2], [1.688, 10.286, 19.614], [5.753, 6.678, 23.619], [4.313, 6.681, 22.091], [0.796, 1.001, 15.289], [0.175, 4.929, 21.811], [1.583, 6.103, 19.478], [9.298, 10.198, 20.018], [1.651, 4.932, 23.198], [4.309, 10.181, 22.098], [5.748, 10.177, 23.626], [2.896, 1.438, 21.616], [6.908, 7.529, 19.189], [8.055, 5.57, 15.613], [1.886, 1.889, 13.253], [7.304, 10.456, 17.169], [9.059, 1.104, 14.116], [0.732, 7.973, 13.008], [8.919, 8.871, 14.14], [8.142, 4.938, 18.261], [4.621, 10.308, 14.705], [6.912, 4.306, 13.662], [4.714, 1.606, 16.292], [1.09, 9.878, 17.052], [10.202, 3.295, 14.895], [6.368, 8.519, 14.954], [9.193, 5.464, 13.232], [1.905, 7.436, 11.852], [0.787, 3.191, 11.682], [5.586, 5.016, 18.757]]}, "run_times": ["melt and quench of 2 cells with the learned potential PET-MAD, 64 runs (162 atoms): 2,434 to 6,188 s each on 4 vCPUs (AMD EPYC, Intel Xeon).", "r²SCAN relaxation, 128 runs (162 atoms): 106 to 1,242 s each on 16 vCPUs (AMD EPYC, Intel Xeon).", "HSE06 single point, 4 runs (162 atoms): 413 to 866 s each on 16 vCPUs (AMD EPYC, Intel Xeon)."]}